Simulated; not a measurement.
{"material": "amorphous Hf₀.₉Nd₀.₁O₁.₉₅ on 4H-SiC", "family": "amorphous insulators on GaN and silicon carbide", "design": {"channel": "4H-SiC", "host": "Hf", "guest": "Nd", "share": 0.1, "nitrogen": 0}, "what": "one periodic stack of amorphous Hf₀.₉Nd₀.₁O₁.₉₅ and 4H-SiC(0001), with two interfaces", "formula": "Hf32Nd4C120H24O82Si120", "method": "Quenched from the melt with the learned potential PET-MAD, and partly relaxed in r²SCAN (our DFT code) with the channel's inner planes held. The barriers use this stack's line-up, HSE06 edges for the channel, and dielectric-dependent PBE0 edges for the vibrating glass. The channel is two mirrored halves, whose backs are capped with hydrogen and face each other across a gap.", "check_against_measurements": {"summary": "Barriers for holes were compared with 18 photoemission values from three groups, mostly of simple oxides on GaN. A change of insulator within one group's values was 0.63 eV off, against 1.03 eV for predicting no change, but among the metal oxides alone it was hardly better than predicting no change. Barriers for electrons failed the same check (1.6 eV off, no better than no change), and oxynitrides, the interface's own dipole and the other properties are unchecked.", "properties": {"barrier for holes": {"bar": "missed, with an error in a change of 0.63 eV, where 0.5 was allowed and predicting no change gives 1.03", "least_change_taken_as_resolved": "0.65 eV"}}, "failed": {"barrier for electrons": "an error in a change of 1.63 eV, against a bar of 0.50 and 1.60 for predicting no change"}}, "known_limit": "Against 12 measured cases on GaN and SiC, ten of this method's conduction edges were within about 0.8 eV, as often high as low. MgO's was about 3 eV too low, and that of an oxide of Al and Ti 1.5 eV too high. So a change in the barrier for electrons between insulators was no better than predicting none. Where our DFT code holds a lanthanide's 4f shell in the core, it uses pslibrary's PAW files with an added f projector. That projector was set by agreement with VASP, so a repeat in VASP isn't wholly independent.", "caveats": ["The learned potential treated Nd as La. DFT has Nd with its 4f shell in the core, so the edges leave out any 4f levels.", "By our own rule, a cell is partly crystallised if its cations' strongest Bragg peak is over half a perfect crystal's. Glassy ones have 0.15 to 0.4 of it, and some lie between.", "The hybrid's gaps of these glasses can miss those of real films by about 2 eV either way. Silica's is 9.9 eV against a measured 8.9 (Afanas'ev and Stesmans, 2000), and MgO's barriers on GaN are 2.3 eV for holes and 0.1 for electrons, against a measured 1.2 and 2.8 (Supardan and colleagues, 2019)."], "against_photoemission": "This very pair wasn't compared. In the check's HfO₂ on 4H-SiC, the insulator's conduction edge over the channel's valence edge is 0.23 eV above one group's measured value, and the barrier for holes is 0.57 eV above one group's measured value. This design may miss by another amount.", "quench_ps": 14.1, "partly_crystallised": false, "strongest_bragg_peak_of_the_cations": 0.235, "barriers_ev": {"electrons": 0.939, "holes": 2.047}, "r2scan_gap_at_one_k_point_ev": 1.196, "largest_force_left_ev_angstrom": 0.068, "structure_from_learned_potential": {"lattice_angstrom": [[9.228, 5.328, 0.0], [-9.228, 5.328, 0.0], [0.0, 0.0, 46.57]], "sites_fractional": [["Si", 0.9979, 0.503, 0.5886], ["Si", 0.1675, 0.8348, 0.5893], ["Si", 0.9928, 0.9975, 0.5901], ["Si", 0.1625, 0.3399, 0.5896], ["Si", 0.3331, 0.6733, 0.5903], ["Si", 0.3316, 0.1684, 0.5809], ["Si", 0.4937, 0.5012, 0.587], ["Si", 0.6648, 0.836, 0.5882], ["Si", 0.5015, 0.0042, 0.5892], ["Si", 0.6643, 0.3339, 0.5887], ["Si", 0.826, 0.6644, 0.5886], ["Si", 0.8323, 0.1701, 0.5884], ["C", 0.166, 0.6695, 0.5753], ["C", 0.3331, 0.0015, 0.5749], ["C", 0.1629, 0.1681, 0.5769], ["C", 0.329, 0.5039, 0.5754], ["C", 0.4987, 0.8373, 0.5752], ["C", 0.4988, 0.3349, 0.574], ["C", 0.6629, 0.6677, 0.5745], ["C", 0.833, 0.0032, 0.5748], ["C", 0.6654, 0.1689, 0.5752], ["C", 0.8294, 0.5002, 0.5751], ["C", 0.9981, 0.8333, 0.5764], ["C", 0.9971, 0.3355, 0.5745], ["Si", 0.1665, 0.6668, 0.5348], ["Si", 0.3334, 0.9994, 0.5337], ["Si", 0.165, 0.1668, 0.5343], ["Si", 0.3321, 0.5016, 0.5348], ["Si", 0.4998, 0.8339, 0.5347], ["Si", 0.5006, 0.3339, 0.5333], ["Si", 0.6662, 0.6673, 0.5343], ["Si", 0.8332, 0.0005, 0.5345], ["Si", 0.667, 0.1669, 0.5345], ["Si", 0.8329, 0.4999, 0.5346], ["Si", 0.9991, 0.8327, 0.5351], ["Si", 0.9995, 0.334, 0.5345], ["C", 0.1667, 0.5, 0.521], ["C", 0.3333, 0.8333, 0.521], ["C", 0.1667, 1.0, 0.521], ["C", 0.3333, 0.3333, 0.521], ["C", 0.5, 0.6667, 0.521], ["C", 0.5, 0.1667, 0.521], ["C", 0.6667, 0.5, 0.521], ["C", 0.8333, 0.8333, 0.521], ["C", 0.6667, 1.0, 0.521], ["C", 0.8333, 0.3333, 0.521], ["C", 0.0, 0.6667, 0.521], ["C", 0.0, 0.1667, 0.521], ["Si", 0.1667, 0.5, 0.4803], ["Si", 0.3333, 0.8333, 0.4803], ["Si", 0.1667, 1.0, 0.4803], ["Si", 0.3333, 0.3333, 0.4803], ["Si", 0.5, 0.6667, 0.4803], ["Si", 0.5, 0.1667, 0.4803], ["Si", 0.6667, 0.5, 0.4803], ["Si", 0.8333, 0.8333, 0.4803], ["Si", 0.6667, 1.0, 0.4803], ["Si", 0.8333, 0.3333, 0.4803], ["Si", 0.0, 0.6667, 0.4803], ["Si", 0.0, 0.1667, 0.4803], ["C", 0.1667, 0.6667, 0.4668], ["C", 0.3333, 0.0, 0.4668], ["C", 0.1667, 0.1667, 0.4668], ["C", 0.3333, 0.5, 0.4668], ["C", 0.5, 0.8333, 0.4668], ["C", 0.5, 0.3333, 0.4668], ["C", 0.6667, 0.6667, 0.4668], ["C", 0.8333, 0.0, 0.4668], ["C", 0.6667, 0.1667, 0.4668], ["C", 0.8333, 0.5, 0.4668], ["C", 0.0, 0.8333, 0.4668], ["C", 0.0, 0.3333, 0.4668], ["Si", 0.1667, 0.6667, 0.4262], ["Si", 0.3333, 0.0, 0.4262], ["Si", 0.1667, 0.1667, 0.4262], ["Si", 0.3333, 0.5, 0.4262], ["Si", 0.5, 0.8333, 0.4262], ["Si", 0.5, 0.3333, 0.4262], ["Si", 0.6667, 0.6667, 0.4262], ["Si", 0.8333, 0.0, 0.4262], ["Si", 0.6667, 0.1667, 0.4262], ["Si", 0.8333, 0.5, 0.4262], ["Si", 0.0, 0.8333, 0.4262], ["Si", 0.0, 0.3333, 0.4262], ["C", 1.0, 0.5, 0.4129], ["C", 0.1667, 0.8333, 0.4129], ["C", 0.0, 0.0, 0.4129], ["C", 0.1667, 0.3333, 0.4129], ["C", 0.3333, 0.6667, 0.4129], ["C", 0.3333, 0.1667, 0.4129], ["C", 0.5, 0.5, 0.4129], ["C", 0.6667, 0.8333, 0.4129], ["C", 0.5, 1.0, 0.4129], ["C", 0.6667, 0.3333, 0.4129], ["C", 0.8333, 0.6667, 0.4129], ["C", 0.8333, 0.1667, 0.4129], ["Si", 1.0, 0.5, 0.3722], ["Si", 0.1667, 0.8333, 0.3722], ["Si", 0.0, 0.0, 0.3722], ["Si", 0.1667, 0.3333, 0.3722], ["Si", 0.3333, 0.6667, 0.3722], ["Si", 0.3333, 0.1667, 0.3722], ["Si", 0.5, 0.5, 0.3722], ["Si", 0.6667, 0.8333, 0.3722], ["Si", 0.5, 1.0, 0.3722], ["Si", 0.6667, 0.3333, 0.3722], ["Si", 0.8333, 0.6667, 0.3722], ["Si", 0.8333, 0.1667, 0.3722], ["C", 0.1667, 0.6667, 0.3586], ["C", 0.3333, 0.0, 0.3586], ["C", 0.1667, 0.1667, 0.3586], ["C", 0.3333, 0.5, 0.3586], ["C", 0.5, 0.8333, 0.3586], ["C", 0.5, 0.3333, 0.3586], ["C", 0.6667, 0.6667, 0.3586], ["C", 0.8333, 0.0, 0.3586], ["C", 0.6667, 0.1667, 0.3586], ["C", 0.8333, 0.5, 0.3586], ["C", 0.0, 0.8333, 0.3586], ["C", 0.0, 0.3333, 0.3586], ["H", 0.1667, 0.6667, 0.3357], ["H", 0.3333, 0.0, 0.3357], ["H", 0.1667, 0.1667, 0.3357], ["H", 0.3333, 0.5, 0.3357], ["H", 0.5, 0.8333, 0.3357], ["H", 0.5, 0.3333, 0.3357], ["H", 0.6667, 0.6667, 0.3357], ["H", 0.8333, 0.0, 0.3357], ["H", 0.6667, 0.1667, 0.3357], ["H", 0.8333, 0.5, 0.3357], ["H", 0.0, 0.8333, 0.3357], ["H", 0.0, 0.3333, 0.3357], ["Si", 0.0091, 0.5024, 0.0005], ["Si", 0.173, 0.8373, 0.9986], ["Si", 0.0026, 0.0005, 0.9991], ["Si", 0.1683, 0.3319, 0.0], ["Si", 0.3356, 0.6657, 0.9999], ["Si", 0.3366, 0.1688, 0.9994], ["Si", 0.5018, 0.5017, 0.9994], ["Si", 0.6727, 0.8353, 0.0004], ["Si", 0.5019, 0.0037, 0.0005], ["Si", 0.6687, 0.3347, 0.9989], ["Si", 0.8373, 0.6655, 0.0001], ["Si", 0.8361, 0.1671, 0.9987], ["C", 0.1735, 0.6716, 0.0134], ["C", 0.3366, 0.0028, 0.0137], ["C", 0.1687, 0.166, 0.0131], ["C", 0.3353, 0.5003, 0.0134], ["C", 0.5036, 0.8346, 0.0125], ["C", 0.502, 0.3362, 0.0129], ["C", 0.6695, 0.6673, 0.0131], ["C", 0.8361, 0.0009, 0.0133], ["C", 0.6697, 0.1678, 0.0128], ["C", 0.8377, 0.5002, 0.0133], ["C", 0.0037, 0.8339, 0.0124], ["C", 0.0019, 0.3316, 0.0134], ["Si", 0.168, 0.6679, 0.0539], ["Si", 0.3338, 0.0005, 0.054], ["Si", 0.1669, 0.1664, 0.0537], ["Si", 0.3335, 0.4999, 0.054], ["Si", 0.5005, 0.8336, 0.0538], ["Si", 0.5002, 0.3339, 0.0536], ["Si", 0.6671, 0.6666, 0.0539], ["Si", 0.8339, 0.0004, 0.0539], ["Si", 0.6674, 0.1671, 0.0536], ["Si", 0.834, 0.4999, 0.0538], ["Si", 0.0009, 0.8334, 0.0535], ["Si", 0.9999, 0.3325, 0.0539], ["C", 0.1667, 0.5, 0.0675], ["C", 0.3333, 0.8333, 0.0675], ["C", 0.1667, 1.0, 0.0675], ["C", 0.3333, 0.3333, 0.0675], ["C", 0.5, 0.6667, 0.0675], ["C", 0.5, 0.1667, 0.0675], ["C", 0.6667, 0.5, 0.0675], ["C", 0.8333, 0.8333, 0.0675], ["C", 0.6667, 1.0, 0.0675], ["C", 0.8333, 0.3333, 0.0675], ["C", 0.0, 0.6667, 0.0675], ["C", 0.0, 0.1667, 0.0675], ["Si", 0.1667, 0.5, 0.1081], ["Si", 0.3333, 0.8333, 0.1081], ["Si", 0.1667, 1.0, 0.1081], ["Si", 0.3333, 0.3333, 0.1081], ["Si", 0.5, 0.6667, 0.1081], ["Si", 0.5, 0.1667, 0.1081], ["Si", 0.6667, 0.5, 0.1081], ["Si", 0.8333, 0.8333, 0.1081], ["Si", 0.6667, 1.0, 0.1081], ["Si", 0.8333, 0.3333, 0.1081], ["Si", 0.0, 0.6667, 0.1081], ["Si", 0.0, 0.1667, 0.1081], ["C", 0.1667, 0.6667, 0.1217], ["C", 0.3333, 0.0, 0.1217], ["C", 0.1667, 0.1667, 0.1217], ["C", 0.3333, 0.5, 0.1217], ["C", 0.5, 0.8333, 0.1217], ["C", 0.5, 0.3333, 0.1217], ["C", 0.6667, 0.6667, 0.1217], ["C", 0.8333, 0.0, 0.1217], ["C", 0.6667, 0.1667, 0.1217], ["C", 0.8333, 0.5, 0.1217], ["C", 0.0, 0.8333, 0.1217], ["C", 0.0, 0.3333, 0.1217], ["Si", 0.1667, 0.6667, 0.1622], ["Si", 0.3333, 0.0, 0.1622], ["Si", 0.1667, 0.1667, 0.1622], ["Si", 0.3333, 0.5, 0.1622], ["Si", 0.5, 0.8333, 0.1622], ["Si", 0.5, 0.3333, 0.1622], ["Si", 0.6667, 0.6667, 0.1622], ["Si", 0.8333, 0.0, 0.1622], ["Si", 0.6667, 0.1667, 0.1622], ["Si", 0.8333, 0.5, 0.1622], ["Si", 0.0, 0.8333, 0.1622], ["Si", 0.0, 0.3333, 0.1622], ["C", 1.0, 0.5, 0.1756], ["C", 0.1667, 0.8333, 0.1756], ["C", 0.0, 0.0, 0.1756], ["C", 0.1667, 0.3333, 0.1756], ["C", 0.3333, 0.6667, 0.1756], ["C", 0.3333, 0.1667, 0.1756], ["C", 0.5, 0.5, 0.1756], ["C", 0.6667, 0.8333, 0.1756], ["C", 0.5, 1.0, 0.1756], ["C", 0.6667, 0.3333, 0.1756], ["C", 0.8333, 0.6667, 0.1756], ["C", 0.8333, 0.1667, 0.1756], ["Si", 1.0, 0.5, 0.2163], ["Si", 0.1667, 0.8333, 0.2163], ["Si", 0.0, 0.0, 0.2163], ["Si", 0.1667, 0.3333, 0.2163], ["Si", 0.3333, 0.6667, 0.2163], ["Si", 0.3333, 0.1667, 0.2163], ["Si", 0.5, 0.5, 0.2163], ["Si", 0.6667, 0.8333, 0.2163], ["Si", 0.5, 1.0, 0.2163], ["Si", 0.6667, 0.3333, 0.2163], ["Si", 0.8333, 0.6667, 0.2163], ["Si", 0.8333, 0.1667, 0.2163], ["C", 0.1667, 0.6667, 0.2298], ["C", 0.3333, 0.0, 0.2298], ["C", 0.1667, 0.1667, 0.2298], ["C", 0.3333, 0.5, 0.2298], ["C", 0.5, 0.8333, 0.2298], ["C", 0.5, 0.3333, 0.2298], ["C", 0.6667, 0.6667, 0.2298], ["C", 0.8333, 0.0, 0.2298], ["C", 0.6667, 0.1667, 0.2298], ["C", 0.8333, 0.5, 0.2298], ["C", 0.0, 0.8333, 0.2298], ["C", 0.0, 0.3333, 0.2298], ["H", 0.1667, 0.6667, 0.2528], ["H", 0.3333, 0.0, 0.2528], ["H", 0.1667, 0.1667, 0.2528], ["H", 0.3333, 0.5, 0.2528], ["H", 0.5, 0.8333, 0.2528], ["H", 0.5, 0.3333, 0.2528], ["H", 0.6667, 0.6667, 0.2528], ["H", 0.8333, 0.0, 0.2528], ["H", 0.6667, 0.1667, 0.2528], ["H", 0.8333, 0.5, 0.2528], ["H", 0.0, 0.8333, 0.2528], ["H", 0.0, 0.3333, 0.2528], ["O", 0.3507, 0.6638, 0.9637], ["Hf", 0.3223, 0.0166, 0.937], ["O", 0.6677, 0.9692, 0.9109], ["O", 0.9642, 0.1728, 0.6719], ["O", 0.4869, 0.4827, 0.6211], ["O", 0.0074, 0.7956, 0.8015], ["O", 0.9641, 0.5656, 0.7257], ["O", 0.6751, 0.8353, 0.9634], ["O", 0.8416, 0.5898, 0.8396], ["O", 0.7124, 0.2526, 0.8085], ["O", 0.6295, 0.8136, 0.7305], ["O", 0.357, 0.3604, 0.909], ["Hf", 0.5121, 0.339, 0.8919], ["Hf", 0.6842, 0.6592, 0.9372], ["O", 0.3555, 0.8386, 0.9131], ["O", 0.5131, 0.6782, 0.9162], ["O", 0.3667, 0.6572, 0.8651], ["O", 0.6679, 0.3351, 0.9647], ["Hf", 0.8121, 0.9917, 0.6512], ["Hf", 0.6651, 0.3996, 0.8263], ["O", 0.8472, 0.2839, 0.9023], ["Hf", 0.7539, 0.4123, 0.7099], ["O", 0.9846, 0.5327, 0.7879], ["Hf", 0.1719, 0.6125, 0.7102], ["O", 0.4924, 0.9954, 0.9643], ["O", 0.817, 0.0854, 0.7216], ["Hf", 0.6667, 0.1378, 0.8832], ["Hf", 0.9246, 0.6584, 0.7643], ["Hf", 0.6142, 0.1815, 0.6577], ["O", 0.3807, 0.0371, 0.6727], ["O", 0.5702, 0.6267, 0.6735], ["O", 0.0315, 0.0824, 0.7477], ["Hf", 0.3094, 0.828, 0.7724], ["O", 0.0118, 0.2782, 0.7966], ["O", 0.3402, 0.6981, 0.6249], ["O", 0.8474, 0.9499, 0.7996], ["O", 0.639, 0.2901, 0.8628], ["O", 0.0325, 0.5092, 0.9666], ["O", 0.0623, 0.5133, 0.8579], ["Hf", 0.5845, 0.9655, 0.7125], ["O", 0.0208, 0.6743, 0.9073], ["O", 0.1914, 0.3376, 0.8526], ["O", 0.6209, 0.7102, 0.8423], ["O", 0.848, 0.8753, 0.6804], ["Hf", 0.6309, 0.5143, 0.6505], ["O", 0.7003, 0.0562, 0.775], ["O", 0.6473, 0.3286, 0.6238], ["O", 0.3683, 0.0149, 0.7931], ["O", 0.1487, 0.7971, 0.8601], ["O", 0.1859, 0.0029, 0.9074], ["Hf", 0.1907, 0.6722, 0.889], ["Hf", 0.0548, 0.6489, 0.8286], ["O", 0.8377, 0.1572, 0.9634], ["Hf", 0.8143, 0.9585, 0.7549], ["O", 0.1418, 0.8306, 0.7553], ["O", 0.8056, 0.5981, 0.6818], ["Hf", 0.0299, 0.3099, 0.8793], ["Hf", 0.5691, 0.1682, 0.7723], ["O", 0.6054, 0.1781, 0.7058], ["O", 0.5789, 0.9642, 0.8567], ["O", 0.2207, 0.2031, 0.6996], ["Nd", 0.0015, 0.7999, 0.6576], ["Hf", 0.3095, 0.4704, 0.9363], ["O", 0.1451, 0.3419, 0.6238], ["Hf", 0.3687, 0.4978, 0.8398], ["Hf", 0.8252, 0.1418, 0.8115], ["O", 0.1809, 0.3368, 0.965], ["Hf", 0.0147, 0.8468, 0.8905], ["Hf", 0.8201, 0.7704, 0.8236], ["O", 0.8094, 0.6516, 0.6238], ["Hf", 0.5012, 0.8419, 0.9406], ["Nd", 0.8613, 0.4514, 0.9351], ["O", 0.3389, 0.1636, 0.9644], ["O", 0.9367, 0.8881, 0.8553], ["O", 0.4997, 0.4181, 0.8509], ["O", 0.1071, 0.3872, 0.7399], ["O", 0.9953, 0.5014, 0.6232], ["O", 0.3952, 0.7873, 0.695], ["O", 0.5025, 0.517, 0.9634], ["O", 0.2399, 0.6832, 0.8056], ["O", 0.505, 0.1555, 0.9083], ["Hf", 0.3477, 0.8375, 0.655], ["O", 0.1904, 0.8553, 0.9638], ["O", 0.8294, 0.1732, 0.6242], ["Nd", 0.1752, 0.0465, 0.7817], ["O", 0.837, 0.8334, 0.9142], ["O", 0.9769, 0.9882, 0.6251], ["O", 0.1522, 0.723, 0.676], ["O", 0.6216, 0.4989, 0.7221], ["O", 0.1288, 0.445, 0.6859], ["O", 0.8162, 0.3384, 0.6721], ["Nd", 0.5086, 0.4586, 0.7649], ["Hf", 0.1429, 0.4742, 0.7795], ["O", 0.3284, 0.4785, 0.7971], ["O", 0.1884, 0.8491, 0.6241], ["O", 0.4967, 0.0158, 0.6242], ["O", 0.5469, 0.3294, 0.6751], ["O", 0.4679, 0.9729, 0.7455], ["O", 0.5042, 0.3026, 0.797], ["O", 0.0131, 0.1559, 0.9057], ["O", 0.6737, 0.5104, 0.9098], ["O", 0.8525, 0.1771, 0.8541], ["O", 0.2743, 0.6515, 0.7491], ["Hf", 0.0051, 0.3592, 0.6509], ["O", 0.7092, 0.3542, 0.7519], ["Hf", 0.0475, 0.2174, 0.7133], ["Hf", 0.3912, 0.1821, 0.7028], ["Hf", 0.8799, 0.0376, 0.9352], ["O", 0.994, 0.0026, 0.9642], ["O", 0.7285, 0.5897, 0.7908], ["O", 0.3971, 0.1958, 0.7461], ["O", 0.8252, 0.6575, 0.9647], ["Hf", 0.7068, 0.7036, 0.7055], ["O", 0.6348, 0.0011, 0.6689], ["Hf", 0.5715, 0.7983, 0.8748], ["O", 0.6744, 0.847, 0.6226], ["O", 0.8468, 0.7796, 0.7441], ["O", 0.1657, 0.4867, 0.9092]]}, "structure_after_r2scan": {"lattice_angstrom": [[9.228, 5.328, 0.0], [-9.228, 5.328, 0.0], [0.0, 0.0, 46.57]], "sites_fractional": [["Si", 0.9977, 0.501, 0.5889], ["Si", 0.167, 0.8322, 0.589], ["Si", 0.9939, 0.9948, 0.59], ["Si", 0.1626, 0.3368, 0.5896], ["Si", 0.3324, 0.67, 0.5901], ["Si", 0.3312, 0.1666, 0.5813], ["Si", 0.494, 0.5001, 0.5881], ["Si", 0.6649, 0.8333, 0.5887], ["Si", 0.5012, 0.0009, 0.5891], ["Si", 0.6629, 0.3313, 0.5895], ["Si", 0.8246, 0.6613, 0.5887], ["Si", 0.8318, 0.1677, 0.5886], ["C", 0.1655, 0.667, 0.5752], ["C", 0.3328, 0.9998, 0.575], ["C", 0.1625, 0.1657, 0.5765], ["C", 0.3294, 0.5013, 0.5756], ["C", 0.4987, 0.8344, 0.5753], ["C", 0.4983, 0.3337, 0.5747], ["C", 0.6625, 0.6657, 0.5747], ["C", 0.8328, 0.0011, 0.5751], ["C", 0.6651, 0.1672, 0.5755], ["C", 0.8287, 0.4977, 0.5755], ["C", 0.9972, 0.8302, 0.5764], ["C", 0.9969, 0.3336, 0.5748], ["Si", 0.1662, 0.6663, 0.5348], ["Si", 0.3334, 0.9992, 0.5338], ["Si", 0.1651, 0.1664, 0.5342], ["Si", 0.3324, 0.5012, 0.5349], ["Si", 0.5, 0.8334, 0.5349], ["Si", 0.5005, 0.3338, 0.5337], ["Si", 0.6658, 0.6668, 0.5345], ["Si", 0.8331, 0.0001, 0.5347], ["Si", 0.667, 0.1668, 0.5347], ["Si", 0.8326, 0.4992, 0.5348], ["Si", 0.9988, 0.8319, 0.5351], ["Si", 0.9994, 0.3337, 0.5346], ["C", 0.1667, 0.5, 0.521], ["C", 0.3333, 0.8333, 0.521], ["C", 0.1667, 1.0, 0.521], ["C", 0.3333, 0.3333, 0.521], ["C", 0.5, 0.6667, 0.521], ["C", 0.5, 0.1667, 0.521], ["C", 0.6667, 0.5, 0.521], ["C", 0.8333, 0.8333, 0.521], ["C", 0.6667, 1.0, 0.521], ["C", 0.8333, 0.3333, 0.521], ["C", 0.0, 0.6667, 0.521], ["C", 0.0, 0.1667, 0.521], ["Si", 0.1667, 0.5, 0.4803], ["Si", 0.3333, 0.8333, 0.4803], ["Si", 0.1667, 1.0, 0.4803], ["Si", 0.3333, 0.3333, 0.4803], ["Si", 0.5, 0.6667, 0.4803], ["Si", 0.5, 0.1667, 0.4803], ["Si", 0.6667, 0.5, 0.4803], ["Si", 0.8333, 0.8333, 0.4803], ["Si", 0.6667, 1.0, 0.4803], ["Si", 0.8333, 0.3333, 0.4803], ["Si", 0.0, 0.6667, 0.4803], ["Si", 0.0, 0.1667, 0.4803], ["C", 0.1667, 0.6667, 0.4668], ["C", 0.3333, 0.0, 0.4668], ["C", 0.1667, 0.1667, 0.4668], ["C", 0.3333, 0.5, 0.4668], ["C", 0.5, 0.8333, 0.4668], ["C", 0.5, 0.3333, 0.4668], ["C", 0.6667, 0.6667, 0.4668], ["C", 0.8333, 0.0, 0.4668], ["C", 0.6667, 0.1667, 0.4668], ["C", 0.8333, 0.5, 0.4668], ["C", 0.0, 0.8333, 0.4668], ["C", 0.0, 0.3333, 0.4668], ["Si", 0.1667, 0.6667, 0.4262], ["Si", 0.3333, 0.0, 0.4262], ["Si", 0.1667, 0.1667, 0.4262], ["Si", 0.3333, 0.5, 0.4262], ["Si", 0.5, 0.8333, 0.4262], ["Si", 0.5, 0.3333, 0.4262], ["Si", 0.6667, 0.6667, 0.4262], ["Si", 0.8333, 0.0, 0.4262], ["Si", 0.6667, 0.1667, 0.4262], ["Si", 0.8333, 0.5, 0.4262], ["Si", 0.0, 0.8333, 0.4262], ["Si", 0.0, 0.3333, 0.4262], ["C", 1.0, 0.5, 0.4129], ["C", 0.1667, 0.8333, 0.4129], ["C", 0.0, 0.0, 0.4129], ["C", 0.1667, 0.3333, 0.4129], ["C", 0.3333, 0.6667, 0.4129], ["C", 0.3333, 0.1667, 0.4129], ["C", 0.5, 0.5, 0.4129], ["C", 0.6667, 0.8333, 0.4129], ["C", 0.5, 1.0, 0.4129], ["C", 0.6667, 0.3333, 0.4129], ["C", 0.8333, 0.6667, 0.4129], ["C", 0.8333, 0.1667, 0.4129], ["Si", 1.0, 0.5, 0.3722], ["Si", 0.1667, 0.8333, 0.3722], ["Si", 0.0, 0.0, 0.3722], ["Si", 0.1667, 0.3333, 0.3722], ["Si", 0.3333, 0.6667, 0.3722], ["Si", 0.3333, 0.1667, 0.3722], ["Si", 0.5, 0.5, 0.3722], ["Si", 0.6667, 0.8333, 0.3722], ["Si", 0.5, 1.0, 0.3722], ["Si", 0.6667, 0.3333, 0.3722], ["Si", 0.8333, 0.6667, 0.3722], ["Si", 0.8333, 0.1667, 0.3722], ["C", 0.1667, 0.6667, 0.3586], ["C", 0.3333, 0.0, 0.3586], ["C", 0.1667, 0.1667, 0.3586], ["C", 0.3333, 0.5, 0.3586], ["C", 0.5, 0.8333, 0.3586], ["C", 0.5, 0.3333, 0.3586], ["C", 0.6667, 0.6667, 0.3586], ["C", 0.8333, 0.0, 0.3586], ["C", 0.6667, 0.1667, 0.3586], ["C", 0.8333, 0.5, 0.3586], ["C", 0.0, 0.8333, 0.3586], ["C", 0.0, 0.3333, 0.3586], ["H", 0.1667, 0.6667, 0.3357], ["H", 0.3333, 0.0, 0.3357], ["H", 0.1667, 0.1667, 0.3357], ["H", 0.3333, 0.5, 0.3357], ["H", 0.5, 0.8333, 0.3357], ["H", 0.5, 0.3333, 0.3357], ["H", 0.6667, 0.6667, 0.3357], ["H", 0.8333, 0.0, 0.3357], ["H", 0.6667, 0.1667, 0.3357], ["H", 0.8333, 0.5, 0.3357], ["H", 0.0, 0.8333, 0.3357], ["H", 0.0, 0.3333, 0.3357], ["Si", 0.0059, 0.5008, 0.0005], ["Si", 0.1711, 0.8354, 0.9989], ["Si", 0.0014, 0.9994, 0.9995], ["Si", 0.1672, 0.3313, 0.0003], ["Si", 0.3339, 0.6641, 0.0001], ["Si", 0.3354, 0.1672, 0.9996], ["Si", 0.5004, 0.5001, 0.9997], ["Si", 0.6714, 0.8341, 0.0005], ["Si", 0.5006, 0.0022, 0.0006], ["Si", 0.6686, 0.3337, 0.999], ["Si", 0.8357, 0.6635, 0.0002], ["Si", 0.8349, 0.1655, 0.9989], ["C", 0.1715, 0.6696, 0.0134], ["C", 0.3354, 0.0013, 0.0138], ["C", 0.168, 0.1653, 0.0131], ["C", 0.3343, 0.4992, 0.0135], ["C", 0.5023, 0.8335, 0.0125], ["C", 0.5013, 0.3347, 0.0128], ["C", 0.6684, 0.6663, 0.0131], ["C", 0.8351, 0.9997, 0.0135], ["C", 0.6685, 0.1664, 0.0128], ["C", 0.8363, 0.4993, 0.0136], ["C", 0.0021, 0.8325, 0.0124], ["C", 0.0008, 0.3309, 0.0134], ["Si", 0.1677, 0.6675, 0.0538], ["Si", 0.3336, 0.0003, 0.054], ["Si", 0.1667, 0.1662, 0.0537], ["Si", 0.3333, 0.4996, 0.054], ["Si", 0.5003, 0.8334, 0.0538], ["Si", 0.5001, 0.3336, 0.0536], ["Si", 0.6669, 0.6664, 0.0539], ["Si", 0.8336, 0.0001, 0.0539], ["Si", 0.6671, 0.1668, 0.0536], ["Si", 0.8337, 0.4997, 0.0538], ["Si", 0.0006, 0.833, 0.0535], ["Si", 0.9997, 0.3323, 0.0538], ["C", 0.1667, 0.5, 0.0675], ["C", 0.3333, 0.8333, 0.0675], ["C", 0.1667, 1.0, 0.0675], ["C", 0.3333, 0.3333, 0.0675], ["C", 0.5, 0.6667, 0.0675], ["C", 0.5, 0.1667, 0.0675], ["C", 0.6667, 0.5, 0.0675], ["C", 0.8333, 0.8333, 0.0675], ["C", 0.6667, 1.0, 0.0675], ["C", 0.8333, 0.3333, 0.0675], ["C", 0.0, 0.6667, 0.0675], ["C", 0.0, 0.1667, 0.0675], ["Si", 0.1667, 0.5, 0.1081], ["Si", 0.3333, 0.8333, 0.1081], ["Si", 0.1667, 1.0, 0.1081], ["Si", 0.3333, 0.3333, 0.1081], ["Si", 0.5, 0.6667, 0.1081], ["Si", 0.5, 0.1667, 0.1081], ["Si", 0.6667, 0.5, 0.1081], ["Si", 0.8333, 0.8333, 0.1081], ["Si", 0.6667, 1.0, 0.1081], ["Si", 0.8333, 0.3333, 0.1081], ["Si", 0.0, 0.6667, 0.1081], ["Si", 0.0, 0.1667, 0.1081], ["C", 0.1667, 0.6667, 0.1217], ["C", 0.3333, 0.0, 0.1217], ["C", 0.1667, 0.1667, 0.1217], ["C", 0.3333, 0.5, 0.1217], ["C", 0.5, 0.8333, 0.1217], ["C", 0.5, 0.3333, 0.1217], ["C", 0.6667, 0.6667, 0.1217], ["C", 0.8333, 0.0, 0.1217], ["C", 0.6667, 0.1667, 0.1217], ["C", 0.8333, 0.5, 0.1217], ["C", 0.0, 0.8333, 0.1217], ["C", 0.0, 0.3333, 0.1217], ["Si", 0.1667, 0.6667, 0.1622], ["Si", 0.3333, 0.0, 0.1622], ["Si", 0.1667, 0.1667, 0.1622], ["Si", 0.3333, 0.5, 0.1622], ["Si", 0.5, 0.8333, 0.1622], ["Si", 0.5, 0.3333, 0.1622], ["Si", 0.6667, 0.6667, 0.1622], ["Si", 0.8333, 0.0, 0.1622], ["Si", 0.6667, 0.1667, 0.1622], ["Si", 0.8333, 0.5, 0.1622], ["Si", 0.0, 0.8333, 0.1622], ["Si", 0.0, 0.3333, 0.1622], ["C", 1.0, 0.5, 0.1756], ["C", 0.1667, 0.8333, 0.1756], ["C", 0.0, 0.0, 0.1756], ["C", 0.1667, 0.3333, 0.1756], ["C", 0.3333, 0.6667, 0.1756], ["C", 0.3333, 0.1667, 0.1756], ["C", 0.5, 0.5, 0.1756], ["C", 0.6667, 0.8333, 0.1756], ["C", 0.5, 1.0, 0.1756], ["C", 0.6667, 0.3333, 0.1756], ["C", 0.8333, 0.6667, 0.1756], ["C", 0.8333, 0.1667, 0.1756], ["Si", 1.0, 0.5, 0.2163], ["Si", 0.1667, 0.8333, 0.2163], ["Si", 0.0, 0.0, 0.2163], ["Si", 0.1667, 0.3333, 0.2163], ["Si", 0.3333, 0.6667, 0.2163], ["Si", 0.3333, 0.1667, 0.2163], ["Si", 0.5, 0.5, 0.2163], ["Si", 0.6667, 0.8333, 0.2163], ["Si", 0.5, 1.0, 0.2163], ["Si", 0.6667, 0.3333, 0.2163], ["Si", 0.8333, 0.6667, 0.2163], ["Si", 0.8333, 0.1667, 0.2163], ["C", 0.1667, 0.6667, 0.2298], ["C", 0.3333, 0.0, 0.2298], ["C", 0.1667, 0.1667, 0.2298], ["C", 0.3333, 0.5, 0.2298], ["C", 0.5, 0.8333, 0.2298], ["C", 0.5, 0.3333, 0.2298], ["C", 0.6667, 0.6667, 0.2298], ["C", 0.8333, 0.0, 0.2298], ["C", 0.6667, 0.1667, 0.2298], ["C", 0.8333, 0.5, 0.2298], ["C", 0.0, 0.8333, 0.2298], ["C", 0.0, 0.3333, 0.2298], ["H", 0.1667, 0.6667, 0.2528], ["H", 0.3333, 0.0, 0.2528], ["H", 0.1667, 0.1667, 0.2528], ["H", 0.3333, 0.5, 0.2528], ["H", 0.5, 0.8333, 0.2528], ["H", 0.5, 0.3333, 0.2528], ["H", 0.6667, 0.6667, 0.2528], ["H", 0.8333, 0.0, 0.2528], ["H", 0.6667, 0.1667, 0.2528], ["H", 0.8333, 0.5, 0.2528], ["H", 0.0, 0.8333, 0.2528], ["H", 0.0, 0.3333, 0.2528], ["O", 0.3493, 0.6617, 0.964], ["Hf", 0.319, 0.0131, 0.9373], ["O", 0.6651, 0.9656, 0.911], ["O", 0.9684, 0.1695, 0.6716], ["O", 0.4915, 0.4874, 0.6224], ["O", 0.9931, 0.7787, 0.8012], ["O", 0.9646, 0.5512, 0.7252], ["O", 0.6731, 0.8331, 0.9636], ["O", 0.8337, 0.5802, 0.8395], ["O", 0.708, 0.244, 0.8096], ["O", 0.6421, 0.8138, 0.7305], ["O", 0.3572, 0.3576, 0.9098], ["Hf", 0.5094, 0.3341, 0.892], ["Hf", 0.6807, 0.6539, 0.9375], ["O", 0.3518, 0.8338, 0.913], ["O", 0.5101, 0.6743, 0.9163], ["O", 0.3635, 0.6549, 0.8649], ["O", 0.671, 0.3355, 0.9648], ["Hf", 0.8206, 0.9878, 0.6511], ["Hf", 0.6573, 0.3906, 0.8265], ["O", 0.8446, 0.2849, 0.9028], ["Hf", 0.7594, 0.3979, 0.7099], ["O", 0.9767, 0.5248, 0.7873], ["Hf", 0.1717, 0.6059, 0.7106], ["O", 0.4898, 0.9918, 0.9644], ["O", 0.8197, 0.0874, 0.7216], ["Hf", 0.666, 0.1349, 0.8838], ["Hf", 0.8989, 0.6316, 0.7625], ["Hf", 0.6193, 0.171, 0.6573], ["O", 0.3833, 0.0328, 0.6706], ["O", 0.5731, 0.6108, 0.6802], ["O", 0.0366, 0.0975, 0.7489], ["Hf", 0.3081, 0.8204, 0.7721], ["O", 0.0079, 0.2793, 0.7979], ["O", 0.337, 0.6892, 0.6249], ["O", 0.8568, 0.9508, 0.8004], ["O", 0.6343, 0.2833, 0.863], ["O", 0.0236, 0.5062, 0.9665], ["O", 0.056, 0.508, 0.8579], ["Hf", 0.5846, 0.9561, 0.7119], ["O", 0.0162, 0.6683, 0.9076], ["O", 0.1932, 0.3423, 0.8535], ["O", 0.6114, 0.7007, 0.8419], ["O", 0.8619, 0.873, 0.6802], ["Hf", 0.6312, 0.5113, 0.6524], ["O", 0.696, 0.0445, 0.7771], ["O", 0.6438, 0.3242, 0.6249], ["O", 0.3544, 0.0067, 0.7912], ["O", 0.1412, 0.7899, 0.8596], ["O", 0.1805, 0.9957, 0.9074], ["Hf", 0.1875, 0.6688, 0.8887], ["Hf", 0.0457, 0.6394, 0.8284], ["O", 0.8349, 0.1525, 0.9637], ["Hf", 0.8187, 0.9662, 0.7556], ["O", 0.1347, 0.8081, 0.7545], ["O", 0.8103, 0.592, 0.6815], ["Hf", 0.0292, 0.3086, 0.8802], ["Hf", 0.5667, 0.1586, 0.7728], ["O", 0.6027, 0.1622, 0.7037], ["O", 0.5816, 0.9621, 0.8564], ["O", 0.2206, 0.1948, 0.7006], ["Nd", 0.9967, 0.7839, 0.6556], ["Hf", 0.3079, 0.4686, 0.9365], ["O", 0.1468, 0.3353, 0.6238], ["Hf", 0.3692, 0.497, 0.839], ["Hf", 0.8239, 0.1382, 0.813], ["O", 0.1798, 0.337, 0.9652], ["Hf", 0.0094, 0.8392, 0.8909], ["Hf", 0.8113, 0.7612, 0.8232], ["O", 0.8074, 0.6471, 0.6241], ["Hf", 0.4984, 0.8389, 0.9408], ["Nd", 0.8574, 0.4516, 0.9348], ["O", 0.337, 0.1602, 0.9645], ["O", 0.9199, 0.8708, 0.856], ["O", 0.4935, 0.4105, 0.8508], ["O", 0.1057, 0.3872, 0.7393], ["O", 0.9962, 0.4993, 0.6236], ["O", 0.3963, 0.7842, 0.6943], ["O", 0.5001, 0.5154, 0.9637], ["O", 0.233, 0.674, 0.8052], ["O", 0.5028, 0.1519, 0.9088], ["Hf", 0.3428, 0.8297, 0.6544], ["O", 0.1886, 0.8527, 0.964], ["O", 0.8292, 0.169, 0.6245], ["Nd", 0.1377, 1.0, 0.779], ["O", 0.836, 0.8289, 0.915], ["O", 0.9821, 0.983, 0.6251], ["O", 0.1502, 0.7202, 0.6767], ["O", 0.6952, 0.5343, 0.732], ["O", 0.1333, 0.4415, 0.6856], ["O", 0.8203, 0.3297, 0.6721], ["Nd", 0.4966, 0.4408, 0.7647], ["Hf", 0.1389, 0.4694, 0.7793], ["O", 0.3291, 0.4729, 0.796], ["O", 0.1869, 0.8438, 0.6239], ["O", 0.4983, 0.0074, 0.6242], ["O", 0.5554, 0.3333, 0.6788], ["O", 0.4705, 0.9665, 0.7454], ["O", 0.5035, 0.2939, 0.7962], ["O", 0.0126, 0.156, 0.9067], ["O", 0.672, 0.5031, 0.9106], ["O", 0.852, 0.1733, 0.8553], ["O", 0.2789, 0.6465, 0.7486], ["Hf", 0.0098, 0.3562, 0.6507], ["O", 0.7191, 0.3248, 0.7505], ["Hf", 0.0496, 0.2176, 0.713], ["Hf", 0.3908, 0.1722, 0.7013], ["Hf", 0.8775, 0.0338, 0.9358], ["O", 0.9922, 0.0005, 0.9645], ["O", 0.7133, 0.5769, 0.7909], ["O", 0.4185, 0.2073, 0.7435], ["O", 0.8216, 0.6523, 0.9647], ["Hf", 0.7319, 0.7101, 0.7077], ["O", 0.6443, 0.9954, 0.6688], ["Hf", 0.5678, 0.7943, 0.8747], ["O", 0.6764, 0.8413, 0.6232], ["O", 0.8744, 0.8038, 0.7469], ["O", 0.1633, 0.4858, 0.9094]]}, "definitions": "The barrier for holes is the channel's valence edge less the insulator's, and that for electrons is the insulator's conduction edge less the channel's. By our own rule, the glass's valence edge passes over one filled level for every 20 anions, which in oxides usually puts it 0.2 to 0.7 eV under the highest, and with nitrogen can put it further. Its conduction edge passes over up to as many empty levels that are spread over fewer than ten atoms.", "run_times": ["r²SCAN and HSE06 on the channel's crystal in our DFT code (8 atoms): 8 s on 16 vCPUs (Intel Xeon).", "melt, quench and vibrations of the glass with PET-MAD, 6 runs (106 atoms): 1,720 to 1,969 s each on 4 vCPUs (AMD EPYC).", "r²SCAN relaxation of the glass in our DFT code, 6 runs (106 atoms): 198 to 349 s each on 16 vCPUs (AMD EPYC, Intel Xeon).", "levels of the glass in our DFT code, once with HSE06 and twice with dielectric-dependent PBE0, 6 runs (106 atoms): 651 to 879 s each on 16 vCPUs (AMD EPYC, Intel Xeon).", "melt and quench of the insulator on the channel with PET-MAD, 10 runs (286 atoms): 740 to 1,681 s each on 16 vCPUs (AMD EPYC, Intel Xeon).", "r²SCAN relaxation of the stack in our DFT code, 10 runs (382 atoms): 349 to 724 s each on 16 vCPUs (AMD EPYC, Intel Xeon)."]}